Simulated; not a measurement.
{"formula": "CuHg2InS4", "space_group": "Pmn2_1", "property": "point defect", "of": {"defect": "In on Hg's site"}, "method": {"name": "r²SCAN supercell at one k-point, searched from several starting structures in PBEsol, corrected for its size, and set against HSE06's band edges", "program": "VASP 6.6.1, with our DFT code for the band edges and the permittivity, and pydefect 0.10.1 for the correction", "known_error": "This sort of defect wasn't checked systematically, but donors' levels deeper than 0.1 eV were 0.4 eV from measured ones on average, and anion vacancies' 0.6 eV; formation energies were 0.5 eV off for Schottky and Frenkel pairs, nearly all in halides, and a like calculation of neutral oxygen vacancies was 0.8 eV off; those tests had no host whose gap r²SCAN closes."}, "notes": ["Charges from +1 to −1 were calculated, in a supercell of 48 atoms whose images lie 9.7 Å apart. There, at one mean-value k-point, away from Γ, VASP relaxed eleven defect structures with PBEsol, and then, with r²SCAN, the best at each charge that the defect held. A relaxation stops, often at its first step in the second functional, once it is predicted to gain under 4 meV more in the first or 8 meV in the second, and that gain is counted. One that runs out of steps may have up to 50 meV left. The size correction (after Kumagai and Oba) uses a static permittivity of 15.2 to 17.7 by axis, from our DFT code's perturbation theory with r²SCAN. That functional gives this crystal next to no gap, so the permittivity is a rough one, from a coarse k-mesh that avoids the points of high symmetry.", "The remaining notes are on the crystal's structure and ground state.", "r²SCAN puts Cu's and Ag's filled d levels too high, so such a compound's gap is typically 0.6 to 1.1 eV too narrow, and can close."], "caution": "Some of these results are doubtful; see the notes after them.", "values": {"host_band_gap_eV": 0.72, "stable_charges": [1, 0], "transition_levels": [{"charges": "+1/0", "above_valence_band_eV": 0.72, "below_conduction_band_eV": 0.0, "kind": "shallow donor"}], "formation_energy_with_fermi_level_at_valence_band_top_eV": {"+1": -0.6, "0": 0.12}, "formation_energy_with_fermi_level_in_mid_gap_eV": -0.24, "growth_for_these_energies": {"favours_the_defect": "most", "chemical_potentials_from_elements_at_0_K_eV": {"In": -1.29, "Hg": 0.0}, "in_equilibrium_with": ["the phases into which the crystal would decompose, in its place", "elemental Hg", "solid HgS from the Materials Project", "solid HgIn₂S₄ from the Materials Project"]}, "opposite_growth": {"chemical_potentials_from_elements_at_0_K_eV": {"In": -1.44, "Hg": 0.0}, "in_equilibrium_with": ["the phases into which the crystal would decompose, in its place", "solid HgS from the Materials Project", "solid CuInS₂ from the Materials Project", "solid Cu₂InS₃ from Alexandria"], "adds_to_formation_energy_eV": 0.14}}, "structure": {"cell": {"a": 8.022, "b": 7.059, "c": 6.648}, "sites": [["Cu", "2a", 0, 0.1621, 0], ["Hg", "4b", 0.2488, 0.3318, 0.4942], ["In", "2a", 0, 0.8377, 0.4979], ["S", "2a", 0, 0.1577, 0.6538], ["S", "2a", 0, 0.8601, 0.1239], ["S", "4b", 0.2359, 0.3202, 0.1069]], "relaxed_in": "r²SCAN", "starting_structure": "a calculated one from the Alexandria database"}, "ground_state": {"method": "r²SCAN", "program": "our DFT code", "energy_above_hull_meV_per_atom": 15, "magnetic_order": "none"}, "notes_on_the_results": {"notes": ["Aligned by the mean electrostatic potential, HSE06's valence-band top lies 0.53 eV below r²SCAN's, and its conduction-band bottom 0.18 eV above r²SCAN's, whose gap is 0.01 eV with the supercell's settings. Since its bands meet or nearly do, r²SCAN's edges needn't be the same states as HSE06's, so whatever rests on them is rough. Spin–orbit coupling is left out, and may narrow that gap by up to a few tenths of an eV. Unless it is said below, a deep level stays put while those edges move, so its depth changes by that edge's shift.", "The level (+1/0) is shallow: no deeper state of its electron was found by a search that began in PBEsol, and a hydrogen-like model with a calculated band mass of 0.071 free-electron masses binds it by under 0.01 eV.", "At a charge of +1, it has 4 S at 2.51 Å, where Hg had 4 S at 2.57 Å.", "These energies put the crystal 15 meV per atom above its competing phases of other formulas, which is within the functional's error, so it is taken as level with them, which narrows the chemical potentials' range or fixes them.", "At a charge of −1 the extra electrons spread widely from each of the search's usual starting structures that settled in PBEsol, whose conduction band lies too low. So four distorted starting structures were relaxed again at a k-point where that band lies 0.65 eV higher. The lowest structure that kept those electrons localised was relaxed in r²SCAN at the usual k-point, and kept them there too.", "With the Fermi level at the valence-band top, the formation energy is 2.69 eV at a charge of −1. By these runs that charge is never stable, and in a larger cell the defect may not keep it.", "With the Fermi level less than 0.60 eV above the valence-band top its energy is below zero, so it would form until it had pushed the Fermi level back.", "With so narrow a gap in r²SCAN the bands are far from parabolic, so the band mass is rough, and so is a shallow level's depth. Only the nearest neighbours are listed, so longer bonds may be left out."]}, "run_times": {"this_property": ["Our DFT code, r²SCAN single point (16 atoms, 36 k-points): 11 s on 4 vCPUs (AMD EPYC 9R45).", "Our DFT code, HSE06 single point, 2 runs (16 atoms, 54 k-points): 1.8 to 2.6 min each on 16 vCPUs (AMD EPYC).", "Our DFT code, HSE06 single point with band energies (16 atoms, 54 k-points, bands at 4 k-points): 7.6 min on 16 vCPUs (AMD EPYC).", "Our DFT code, r²SCAN single point with band energies (16 atoms, 54 k-points, bands at 4 k-points): 28 s on 4 vCPUs (Intel Xeon 6975P-C).", "Our DFT code, r²SCAN DFPT permittivity and Born charges with their ground state (16 atoms, 36 k-points): 22 min on 4 vCPUs (AMD EPYC 9R45).", "Our DFT code, r²SCAN DFPT Γ-point phonons with their ground state (16 atoms, 36 k-points): 38 min on 16 vCPUs (AMD EPYC).", "pydefect, finite-size charge corrections, 11 runs: 2 s each on 4 vCPUs, summing to 22 s.", "Its runs, timed or not, include those on the perfect crystal, and any on an element, but not those behind its hull of competing phases."]}}